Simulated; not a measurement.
{"material": "amorphous HfO₂", "defect": "interstitial Pt", "method": "These results are calculated by density functional theory, in the hybrid HSE06 unless a key names another functional. The film is modelled by 6 periodic cells, with no surface, which were chosen from 12 for a low energy and a wide gap. First the learned potential PET-MAD-S 1.6 quenched them from the melt at about 70 K/ps, with springs to keep hot anions from pairing. r²SCAN then aged each by keeping whichever of over 100 local disturbances lowered it, and r²SCAN+rVV10 relaxed it to zero stress. Plain r²SCAN then relaxed its atoms once more. Each site is a random hollow of a cell. The film only relaxes about the defect, and isn't melted or annealed with it, so an impurity that was there during growth may be bonded otherwise. The search can move the defect by a bond or more, and to another place at each charge. Our plane-wave PAW DFT code relaxed each charge at fixed volume and spin, first in r²SCAN (500 eV) from distorted starts and from the neighbouring charges' structures, and then in HSE06 (450 eV) from the best of those, at Γ. Spin–orbit coupling and zero-point motion are left out. Charged cells have Kumagai and Oba's correction, and vertical levels that of Gake et al., both in our own code, with the film's dielectric constants from perturbation theory in r²SCAN, at Γ in one to three of its cells.", "known_error": "In our tests, mostly on vacancies, H and main-group guests in oxides and nitrides, a site's thermodynamic level in HSE06 moved by 0.05 eV in VASP at the same structures (root mean square), by 0.2 in a cell four times as large, and by 0.2 with 60% more starts, which moved a mean of six sites by 0.1. Most hardly moved, and a few by 1 eV or more. Those starts moved HSE06's vertical levels by 0.4 eV, and formation energies in both HSE06 and r²SCAN by 0.2, apart from two sites in Si₃N₄. Where we compared them, HSE06's gaps of such cells lay from about 1.5 eV under measured ones (SiO₂ and AlN) to about 1 over (Nb₂O₅), so whether a level near an edge is in a real film's gap isn't settled.", "check_against_measurements": "In HSE06, eleven vertical levels in amorphous oxides were 0.9 eV from measured absorption, photoemission and detrapping energies (root mean square), which misses our bar of 0.6, though an absorption also has the attraction that these leave out. The error in a change was 1.2 eV, against 2.1 for predicting none. HSE06's thermodynamic levels in two silicate glasses failed against redox potentials in melts: under 80% of pairs were in order, and changes were worse than predicting none. A melt compensates each charge and these cells don't, and the errors follow the defect's charge, by about 1 eV for each unit.", "definitions": "A level is the Fermi level at which two relaxed charges are equal in energy, whatever barrier lies between them. A vertical level keeps the atoms of its first charge, and has no attraction between electron and hole. Each method's edges are its own highest filled and lowest empty levels of the same cell with nothing added. They can be tail states, and they and the film's own traps can lie on the miscoordinated atoms that a fast quench leaves. U is the level at which a charge gains an electron less that at which it loses one. It is given only at sites where every carrier is on or beside the defect, and the spin on the Pt changes in both steps with no bond between anions made or broken, so its mean needn't be the difference of the mean levels. A carrier counts as spread if under about half of it lies in a sphere of 15 atoms' volume. So small a cell can't hold a shallow, hydrogen-like state. A state with no unpaired electron is spin-restricted. Each method has its own state of each charge, which is the lowest that it found, except that one with a spread carrier has to be 0.7 eV lower to count, and one with a carrier trapped elsewhere 0.5 eV. Charges that weren't tried can be lower, as the film itself can trap further carriers. A bond is any contact within 0.45 Å of the covalent radii's sum that no third atom bridges at over 80°. Formation energies have the Fermi level at the method's own valence edge, and exchange atoms with fcc Pt. They leave out what the glass itself gained, where undoing the defect shows a gain. If the Pt held all the change, its formal valence would be the charge. An atom's spin or share is that in its Voronoi cell.", "charges_tried": ["+4", "+3", "+2", "+1", "0", "−1"], "site": "4 of 6", "place_angstrom": [3.53, 0.96, 4.73], "the_host_cells_atoms_by_number_of_bonds_in_r2scan": {"Hf": {"5": 1, "6": 12, "7": 23}, "O": {"2": 1, "3": 48, "4": 23}}, "structure_before_relaxing_made_from_the_r2scan_host": {"lattice_angstrom": [[10.731, 0.354, -0.204], [0.352, 11.184, -0.263], [-0.196, -0.263, 11.079]], "positions_angstrom": {"Hf1": [8.15, 4.39, 10.36], "Hf2": [6.52, 8.17, 0.96], "Hf3": [5.05, 9.75, 4.28], "Hf4": [5.68, 4.62, 1.51], "Hf5": [9.13, 2.59, 6.93], "Hf6": [9.93, 0.0, 9.22], "Hf7": [9.82, 0.9, 3.98], "Hf8": [9.76, 9.43, 1.29], "Hf9": [4.0, 7.22, 2.78], "Hf10": [4.37, 0.43, 7.4], "Hf11": [1.1, 4.89, 3.71], "Hf12": [6.21, 9.71, 9.57], "Hf13": [2.88, 9.16, 7.96], "Hf14": [6.88, 1.65, 9.15], "Hf15": [8.8, 4.62, 2.67], "Hf16": [0.75, 5.02, 8.54], "Hf17": [2.84, 2.95, 1.49], "Hf18": [4.22, 3.53, 9.6], "Hf19": [8.93, 1.56, 1.19], "Hf20": [5.09, 0.73, 1.25], "Hf21": [7.72, 10.66, 6.11], "Hf22": [0.79, 6.07, 0.69], "Hf23": [3.02, 6.62, 5.92], "Hf24": [1.5, 8.84, 3.81], "Hf25": [3.48, 6.77, 10.52], "Hf26": [1.32, 0.41, 6.57], "Hf27": [8.81, 7.66, 9.38], "Hf28": [3.44, 3.35, 5.3], "Hf29": [8.58, 8.11, 4.08], "Hf30": [6.67, 1.88, 3.67], "Hf31": [6.2, 4.93, 4.94], "Hf32": [9.03, 5.56, 6.01], "Hf33": [1.25, 0.03, 1.23], "Hf34": [10.7, 8.42, 6.75], "Hf35": [1.67, 1.64, 9.66], "Hf36": [5.88, 6.75, 8.15], "O37": [5.63, 9.95, 0.49], "O38": [5.1, 6.67, 1.01], "O39": [7.47, 6.11, 9.5], "O40": [10.81, 1.42, 2.28], "O41": [2.19, 3.48, 8.79], "O42": [7.95, 0.95, 5.09], "O43": [9.07, 11.05, 2.36], "O44": [10.54, 1.93, 5.62], "O45": [8.76, 2.49, 3.21], "O46": [7.03, 6.04, 6.59], "O47": [2.13, 6.72, 3.82], "O48": [0.91, 9.97, 7.49], "O49": [4.83, 2.74, 2.04], "O50": [7.5, 5.55, 1.09], "O51": [7.88, 6.13, 4.14], "O52": [3.53, 10.28, 5.97], "O53": [2.49, 0.38, 8.3], "O54": [5.38, 7.78, 9.98], "O55": [5.5, 0.1, 5.78], "O56": [1.67, 4.58, 1.75], "O57": [1.22, 2.21, 0.44], "O58": [6.34, -0.13, 8.14], "O59": [2.55, 7.16, 1.2], "O60": [5.06, 2.26, 8.2], "O61": [8.18, 8.28, 2.1], "O62": [4.12, 7.58, 7.42], "O63": [6.98, 1.55, 1.65], "O64": [10.22, 4.3, 7.11], "O65": [2.44, 3.2, 3.6], "O66": [2.91, 1.73, 6.24], "O67": [9.73, 9.28, 8.5], "O68": [1.78, 5.71, 10.11], "O69": [10.23, 11.03, 0.0], "O70": [3.05, 0.75, 1.72], "O71": [9.72, 6.76, 7.74], "O72": [7.91, 3.78, 5.74], "O73": [10.1, 5.19, 10.02], "O74": [3.5, 1.85, 10.62], "O75": [8.49, 0.78, 7.7], "O76": [9.36, 9.54, 5.64], "O77": [4.84, 5.41, 3.28], "O78": [4.58, 10.01, 8.48], "O79": [1.73, 8.3, 5.84], "O80": [1.09, 10.66, 4.57], "O81": [3.34, 9.27, 3.18], "O82": [6.86, 3.97, 3.11], "O83": [3.91, 4.5, 0.41], "O84": [5.89, 0.49, 10.49], "O85": [5.64, 8.46, 2.71], "O86": [1.08, 9.51, 1.84], "O87": [5.39, 2.95, 4.89], "O88": [10.1, 4.61, 4.29], "O89": [6.19, 3.38, 10.49], "O90": [7.15, 8.39, 8.21], "O91": [10.33, 7.99, -0.09], "O92": [2.65, 8.36, 9.71], "O93": [4.42, 7.64, 4.81], "O94": [6.98, 9.12, 4.89], "O95": [10.78, 1.75, 8.21], "O96": [1.06, -0.29, 10.27], "O97": [4.49, 5.06, 6.08], "O98": [8.91, 12.51, 9.95], "O99": [8.02, 9.16, -0.31], "O100": [4.52, 5.47, 9.13], "O101": [-0.42, 8.39, 3.39], "O102": [1.52, 6.6, 7.56], "O103": [5.43, 0.21, 3.24], "O104": [2.0, 4.79, 5.6], "O105": [8.94, 3.34, 11.97], "O106": [10.29, 6.02, 2.15], "O107": [8.04, 3.32, 8.59], "O108": [10.03, 7.14, 5.25], "Pt109": [3.53, 0.96, 4.73]}}, "gap_in_hse06_ev": 5.55, "gap_in_r2scan_ev": 4.42, "levels": [{"charges": "+4/+3", "above_valence_edge_in_hse06_ev": 1.16, "below_conduction_edge_in_hse06_ev": 4.39, "above_valence_edge_in_r2scan_ev": 0.59}, {"charges": "+3/+2", "above_valence_edge_in_hse06_ev": 1.26, "below_conduction_edge_in_hse06_ev": 4.29, "above_valence_edge_in_r2scan_ev": 0.64}, {"charges": "+2/+1", "above_valence_edge_in_hse06_ev": 3.02, "below_conduction_edge_in_hse06_ev": 2.53, "above_valence_edge_in_r2scan_ev": 2.19}, {"charges": "+1/0", "above_valence_edge_in_hse06_ev": 2.61, "below_conduction_edge_in_hse06_ev": 2.94, "above_valence_edge_in_r2scan_ev": 1.77}, {"charges": "0/−1", "above_valence_edge_in_hse06_ev": 4.25, "below_conduction_edge_in_hse06_ev": 1.3, "above_valence_edge_in_r2scan_ev": 3.35}, {"charges": "+2/0", "above_valence_edge_in_hse06_ev": 2.82, "below_conduction_edge_in_hse06_ev": 2.73, "above_valence_edge_in_r2scan_ev": 1.98}], "vertical_levels": [{"from_charge": "+4", "to_charge": "+3", "above_valence_edge_in_hse06_ev": 3.31, "below_conduction_edge_in_hse06_ev": 2.24}, {"from_charge": "+3", "to_charge": "+4", "above_valence_edge_in_hse06_ev": -0.63, "below_conduction_edge_in_hse06_ev": 6.18, "notes_on_hse06": ["Here it lies within the valence band."]}, {"from_charge": "+3", "to_charge": "+2", "above_valence_edge_in_hse06_ev": 2.72, "below_conduction_edge_in_hse06_ev": 2.83}, {"from_charge": "+2", "to_charge": "+3", "above_valence_edge_in_hse06_ev": 0.0, "below_conduction_edge_in_hse06_ev": 5.55, "notes_on_hse06": ["Here it lies within the valence band."]}, {"from_charge": "+2", "to_charge": "+1", "above_valence_edge_in_hse06_ev": 5.13, "below_conduction_edge_in_hse06_ev": 0.43}, {"from_charge": "+1", "to_charge": "+2", "above_valence_edge_in_hse06_ev": 0.99, "below_conduction_edge_in_hse06_ev": 4.56}, {"from_charge": "+1", "to_charge": "0", "above_valence_edge_in_hse06_ev": 4.15, "below_conduction_edge_in_hse06_ev": 1.4}, {"from_charge": "0", "to_charge": "+1", "above_valence_edge_in_hse06_ev": 1.29, "below_conduction_edge_in_hse06_ev": 4.27}, {"from_charge": "−1", "to_charge": "0", "above_valence_edge_in_hse06_ev": 2.16, "below_conduction_edge_in_hse06_ev": 3.39}], "u_by_charge_in_hse06_ev": {"+3": 0.1, "+2": 1.76, "+1": -0.4, "0": 1.64}, "states_in_hse06": [{"charge": "+4", "unpaired_electrons": 0, "carriers": "on or beside the defect", "lowest_of_the_charges_tried_at_fermi_levels": "below 1.16 eV", "formation_energy_in_r2scan_ev": -2.4, "correction_included_in_hse06_ev": 2.55, "bonds_of_the_added_Pt": "O at 1.99, O at 2.00, O at 2.02, O at 2.03, O at 2.05, O at 2.16 Å", "other_minima": [{"uncorrected_energy_over_this_in_hse06_ev": 0.28, "unpaired_electrons": 0}, {"uncorrected_energy_over_this_in_hse06_ev": 0.94, "unpaired_electrons": 2}], "unpaired_electrons_tried_in_either_method": [0, 2, 4], "starts": {"HSE06": 3, "r²SCAN": 20}, "largest_force_ev_per_angstrom": 0.018, "relaxed_positions_of_atoms_that_moved_over_0.15_angstrom": {"Hf3": [5.07, 9.48, 4.48], "Hf11": [1.08, 4.92, 3.88], "Hf13": [2.71, 9.08, 8.51], "Hf16": [0.82, 5.22, 8.34], "Hf17": [2.73, 3.03, 1.21], "Hf20": [5.15, 0.88, 1.16], "Hf23": [2.98, 6.85, 6.1], "Hf24": [1.49, 8.71, 3.59], "Hf25": [3.48, 6.59, 10.66], "Hf26": [1.5, -0.09, 6.26], "Hf28": [3.17, 3.5, 6.31], "Hf30": [6.83, 1.97, 3.81], "Hf35": [1.65, 1.67, 9.43], "O37": [5.64, 10.1, 0.59], "O41": [2.39, 3.5, 8.38], "O44": [10.63, 1.62, 5.74], "O47": [2.22, 6.63, 3.98], "O49": [4.64, 2.83, 2.1], "O52": [3.66, 10.08, 6.0], "O53": [2.46, 0.85, 7.81], "O55": [5.57, -0.04, 5.74], "O56": [1.65, 4.46, 1.97], "O57": [1.2, 2.19, 0.26], "O59": [2.52, 6.94, 1.35], "O60": [4.98, 2.29, 8.03], "O62": [4.08, 7.7, 7.63], "O65": [2.53, 3.5, 4.33], "O66": [3.13, 1.44, 5.59], "O67": [9.64, 9.37, 8.37], "O68": [1.78, 5.56, 10.09], "O69": [10.39, 11.1, -0.08], "O70": [2.92, 1.07, 2.07], "O76": [9.46, 9.65, 5.45], "O78": [4.34, 10.23, 8.69], "O79": [1.6, 8.42, 5.65], "O80": [1.19, 10.62, 4.16], "O81": [3.41, 9.14, 3.24], "O86": [1.13, 9.48, 1.68], "O87": [5.17, 2.89, 4.98], "O92": [2.64, 8.31, 10.22], "O93": [4.53, 7.54, 4.95], "O94": [7.06, 8.99, 4.97], "O95": [10.56, 1.91, 8.48], "O96": [1.28, -0.31, 10.1], "O97": [4.38, 5.1, 6.22], "O98": [8.79, 12.4, 9.96], "O101": [-0.42, 8.28, 3.23], "O102": [1.57, 7.15, 7.82], "O103": [5.2, 0.63, 3.34], "O104": [1.78, 5.06, 6.28], "Pt109": [3.84, 2.01, 3.78]}}, {"charge": "+3", "unpaired_electrons": 1, "carriers": "on or beside the defect", "lowest_of_the_charges_tried_at_fermi_levels": "above 1.16 eV and below 1.26 eV", "formation_energy_in_r2scan_ev": -1.81, "correction_included_in_hse06_ev": 1.74, "bonds_of_the_added_Pt": "O at 1.96, O at 2.02, O at 2.03, O at 2.08, O at 2.30 Å", "atoms_with_most_spin": [{"atom": "Pt109", "spin": 0.59}, {"atom": "O103", "spin": 0.3, "from_the_added_atom_angstrom": 2.3, "bonds": "Hf at 2.16, Hf at 2.26, Pt at 2.30, Hf at 2.32 Å"}], "unpaired_electrons_tried_in_either_method": [1, 3], "starts": {"HSE06": 1, "r²SCAN": 17}, "largest_force_ev_per_angstrom": 0.052, "relaxed_positions_of_atoms_that_moved_over_0.15_angstrom": {"Hf2": [6.44, 8.34, 0.96], "Hf8": [9.78, 9.23, 1.31], "Hf9": [3.99, 7.07, 2.75], "Hf11": [0.72, 5.4, 3.9], "Hf13": [2.92, 9.02, 7.98], "Hf15": [8.81, 4.46, 2.58], "Hf17": [2.86, 3.25, 1.47], "Hf19": [8.9, 1.38, 1.15], "Hf20": [5.03, 0.93, 1.04], "Hf22": [0.87, 5.71, 0.66], "Hf26": [1.24, 0.42, 6.73], "Hf33": [1.22, -0.23, 1.29], "Hf35": [1.56, 1.96, 9.69], "O37": [5.65, 10.12, 0.45], "O41": [2.27, 3.64, 8.63], "O42": [7.9, 0.86, 4.98], "O43": [9.2, 10.95, 2.33], "O47": [2.16, 6.94, 3.87], "O48": [0.99, 9.98, 7.69], "O49": [4.89, 2.83, 1.91], "O50": [7.61, 5.41, 1.08], "O52": [3.39, 10.28, 6.27], "O53": [2.53, 1.01, 8.2], "O56": [1.87, 4.82, 2.3], "O57": [1.3, 3.51, 0.16], "O63": [6.94, 1.36, 1.66], "O65": [2.8, 2.92, 3.58], "O66": [2.88, 1.48, 5.76], "O69": [10.36, 10.85, 0.02], "O70": [2.91, 0.94, 1.73], "O74": [3.4, 1.94, 10.69], "O76": [9.25, 9.34, 5.74], "O78": [4.42, 10.14, 8.64], "O80": [0.8, 10.55, 4.8], "O81": [3.13, 10.13, 3.44], "O83": [3.94, 4.65, 0.37], "O84": [5.8, 0.59, 10.36], "O85": [5.27, 8.65, 2.58], "O86": [1.15, 9.26, 1.88], "O91": [10.36, 7.78, -0.01], "O93": [4.24, 7.87, 4.71], "O94": [6.96, 9.14, 4.74], "O96": [0.98, 0.16, 10.46], "O98": [8.81, 12.24, 9.94], "O103": [5.12, 0.4, 3.23], "O104": [2.0, 4.84, 5.45], "O105": [8.97, 3.15, 11.87], "O106": [10.21, 5.92, 2.06], "O108": [10.23, 6.99, 5.17], "Pt109": [2.95, 0.97, 3.75]}}, {"charge": "+2", "unpaired_electrons": 0, "carriers": "on or beside the defect", "lowest_of_the_charges_tried_at_fermi_levels": "above 1.26 eV and below 2.82 eV", "formation_energy_in_r2scan_ev": -1.17, "correction_included_in_hse06_ev": 0.98, "bonds_of_the_added_Pt": "O at 1.97, O at 2.02, O at 2.04, O at 2.09 Å", "other_minima": [{"uncorrected_energy_over_this_in_hse06_ev": 0.36, "unpaired_electrons": 0}], "unpaired_electrons_tried_in_either_method": [0, 2], "starts": {"HSE06": 2, "r²SCAN": 15}, "largest_force_ev_per_angstrom": 0.025, "relaxed_positions_of_atoms_that_moved_over_0.15_angstrom": {"Hf2": [6.45, 8.31, 0.94], "Hf3": [5.03, 9.86, 4.16], "Hf8": [9.77, 9.27, 1.34], "Hf9": [3.97, 7.07, 2.74], "Hf11": [0.75, 5.37, 3.91], "Hf13": [2.89, 9.01, 7.97], "Hf15": [8.8, 4.49, 2.59], "Hf17": [2.84, 3.24, 1.49], "Hf20": [5.08, 0.89, 1.13], "Hf22": [0.86, 5.73, 0.67], "Hf24": [1.51, 8.95, 3.95], "Hf26": [1.22, 0.44, 6.76], "Hf33": [1.23, -0.21, 1.31], "Hf35": [1.53, 1.98, 9.71], "O37": [5.65, 10.09, 0.43], "O41": [2.24, 3.65, 8.65], "O47": [2.12, 6.95, 3.88], "O48": [0.97, 9.98, 7.72], "O50": [7.6, 5.43, 1.08], "O52": [3.3, 10.33, 6.32], "O53": [2.51, 1.01, 8.26], "O56": [1.88, 4.86, 2.29], "O57": [1.27, 3.53, 0.18], "O65": [2.69, 2.97, 3.59], "O66": [2.81, 1.55, 5.83], "O69": [10.35, 10.85, 0.02], "O70": [2.91, 0.94, 1.78], "O73": [10.0, 5.29, 9.91], "O74": [3.35, 1.96, 10.7], "O76": [9.2, 9.3, 5.79], "O78": [4.41, 10.13, 8.63], "O80": [0.7, 10.51, 4.89], "O81": [3.09, 10.18, 3.49], "O83": [3.93, 4.65, 0.38], "O84": [5.79, 0.57, 10.39], "O85": [5.25, 8.64, 2.52], "O86": [1.14, 9.29, 1.92], "O91": [10.35, 7.8, 0.03], "O93": [4.2, 7.93, 4.66], "O94": [6.95, 9.16, 4.72], "O96": [0.96, 0.18, 10.49], "O98": [8.82, 12.26, 9.94], "O105": [8.99, 3.2, 11.88], "O108": [10.23, 6.99, 5.16], "Pt109": [2.77, 1.02, 3.82]}}, {"charge": "+1", "unpaired_electrons": 1, "carriers": "on or beside the defect", "formation_energy_in_r2scan_ev": 1.02, "correction_included_in_hse06_ev": 0.4, "bonds_of_the_added_Pt": "O at 2.07, O at 2.09, O at 2.25, Hf at 2.89 Å", "atoms_with_most_spin": [{"atom": "Pt109", "spin": 0.69}, {"atom": "O103", "spin": 0.17, "from_the_added_atom_angstrom": 2.2, "bonds": "Hf at 2.12, Hf at 2.19, Pt at 2.25, Hf at 2.41 Å"}], "unpaired_electrons_tried_in_either_method": [1, 3], "starts": {"HSE06": 2, "r²SCAN": 14}, "largest_force_ev_per_angstrom": 0.027, "relaxed_positions_of_atoms_that_moved_over_0.15_angstrom": {"Hf13": [2.86, 9.02, 8.12], "Hf20": [5.12, 0.85, 1.14], "Hf26": [1.43, 0.19, 6.44], "O44": [10.57, 1.75, 5.73], "O52": [3.52, 10.13, 6.14], "O53": [2.45, 0.77, 8.12], "O65": [2.48, 3.39, 3.58], "O66": [3.06, 1.51, 5.86], "O78": [4.39, 10.14, 8.65], "O80": [1.05, 10.56, 4.45], "O92": [2.67, 8.32, 9.88], "O95": [10.59, 1.88, 8.48], "O102": [1.56, 6.74, 7.63], "Pt109": [3.27, 0.89, 3.88]}}, {"charge": "0", "unpaired_electrons": 0, "carriers": "on or beside the defect", "lowest_of_the_charges_tried_at_fermi_levels": "above 2.82 eV and below 4.25 eV", "formation_energy_in_r2scan_ev": 2.79, "bonds_of_the_added_Pt": "O at 2.04, O at 2.09, Hf at 2.86 Å", "other_minima": [{"uncorrected_energy_over_this_in_hse06_ev": 0.07, "unpaired_electrons": 0}, {"uncorrected_energy_over_this_in_hse06_ev": 0.38, "unpaired_electrons": 0}], "unpaired_electrons_tried_in_either_method": [0, 2], "starts": {"HSE06": 3, "r²SCAN": 17}, "largest_force_ev_per_angstrom": 0.028, "relaxed_positions_of_atoms_that_moved_over_0.15_angstrom": {"Hf13": [2.84, 9.07, 8.11], "Hf24": [1.43, 8.71, 3.72], "Hf26": [1.49, 0.19, 6.33], "O44": [10.6, 1.78, 5.73], "O52": [3.57, 10.13, 6.12], "O53": [2.42, 0.66, 8.12], "O56": [1.5, 4.5, 1.68], "O65": [2.58, 3.52, 3.53], "O66": [3.05, 1.56, 5.96], "O70": [3.06, 0.73, 1.93], "O78": [4.41, 10.14, 8.66], "O80": [0.87, 10.44, 4.53], "O92": [2.66, 8.31, 9.86], "O95": [10.58, 1.89, 8.52], "O103": [5.6, 0.21, 3.17], "Pt109": [3.02, 0.95, 4.01]}}, {"charge": "−1", "unpaired_electrons": 1, "carriers": "on or beside the defect", "lowest_of_the_charges_tried_at_fermi_levels": "above 4.25 eV", "formation_energy_in_r2scan_ev": 6.14, "correction_included_in_hse06_ev": -0.26, "bonds_of_the_added_Pt": "O at 2.26, O at 2.46, Hf at 2.72, Hf at 2.99 Å", "atoms_with_most_spin": [{"atom": "Pt109", "spin": 0.54}, {"atom": "O65", "spin": 0.12, "from_the_added_atom_angstrom": 2.3, "bonds": "Hf at 2.08, Hf at 2.17, Hf at 2.19, Pt at 2.26 Å"}], "other_minima": [{"uncorrected_energy_over_this_in_hse06_ev": 0.68, "unpaired_electrons": 1, "carriers": "some trapped elsewhere in the film"}], "unpaired_electrons_tried_in_either_method": [1], "starts": {"HSE06": 3, "r²SCAN": 16}, "largest_force_ev_per_angstrom": 0.024, "relaxed_positions_of_atoms_that_moved_over_0.15_angstrom": {"Hf3": [5.04, 10.09, 4.15], "Hf7": [9.92, 1.02, 3.97], "Hf23": [3.0, 6.43, 5.95], "Hf24": [1.41, 8.76, 3.92], "Hf26": [1.47, 0.4, 6.43], "Hf28": [3.42, 3.16, 5.28], "Hf31": [5.9, 5.15, 4.85], "O53": [2.47, 0.2, 8.29], "O55": [5.52, 0.31, 5.79], "O61": [8.09, 8.4, 2.17], "O65": [2.36, 3.07, 3.49], "O66": [3.01, 1.88, 6.69], "O70": [3.11, 0.72, 1.57], "O76": [9.22, 9.42, 5.76], "O77": [4.62, 5.22, 3.08], "O80": [0.71, 10.41, 4.8], "O81": [3.32, 9.06, 3.52], "O85": [5.52, 8.54, 2.72], "O86": [1.09, 9.59, 2.0], "O93": [4.67, 6.92, 4.8], "O94": [6.89, 9.28, 4.82], "O97": [4.37, 4.82, 6.22], "O102": [1.48, 6.44, 7.52], "O104": [2.0, 4.64, 5.51], "Pt109": [2.47, 0.86, 3.94]}}]}